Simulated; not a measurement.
{"formula": "Ba5(PO4)3Br", "space_group": "P6_3/m", "property": "band gap", "method": {"name": "HSE06, without phonons or spin–orbit coupling, but for the values that name the coupling", "program": "dft"}, "structure": {"cell": {"a": 10.384, "c": 7.681}, "sites": [["Ba", "4f", "1/3", "2/3", 0.0017], ["Ba", "6h", 0.0147, 0.2678, 0.25], ["P", "6h", 0.4096, 0.3703, 0.25], ["O", "6h", 0.131, 0.653, 0.25], ["O", "6h", 0.5397, 0.1221, 0.25], ["O", "12i", 0.0892, 0.3598, 0.5862], ["Br", "2b", 0, 0, 0]], "relaxed_in": "r²SCAN", "starting_structure": "a measured one from the Crystallography Open Database"}, "values": {"band_gap_eV": 6.72, "gap_type": "indirect", "valence_top_at": "M", "conduction_bottom_at": "Γ", "least_direct_gap_eV": 6.77, "least_direct_gap_at": "Γ", "band_gap_with_spin_orbit_eV": 6.71}, "ground_state": {"method": "r²SCAN", "program": "dft", "energy_above_hull_meV_per_atom": 0, "band_gap_eV": 5.81, "magnetic_order": "none"}, "notes_on_the_results": {"notes": ["The gap with spin–orbit coupling is HSE06's, less the 0.01 eV that the coupling takes from the gap in r²SCAN on this structure."], "on_the_method": {"known_error": "In our tests on 19 crystals other than halides to which it gave over 6 eV, HSE06 missed the measured gap, mostly an edge of absorption, by 0.65 eV on average, and was usually too narrow."}}, "run_times": {"this_property": ["HSE06 single point with band energies (42 atoms, 12 k-points, bands at 4 k-points): 56 s on 16 vCPUs (AMD EPYC).", "r²SCAN+SOC single point with band energies (42 atoms, 3×3×3 k-mesh, with a search for the band edges over many further k-points): 44 s on 16 vCPUs (AMD EPYC).", "Together these used 27 vCPU-minutes.", "Of these, the runs added for a study of the band edges with spin–orbit coupling (methods run: r²SCAN+SOC) used 12 vCPU-minutes.", "A calculation may also rest on runs that weren't added for it."]}}